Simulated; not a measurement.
{"formula": "CsYCr2O8", "space_group": "P-3m1", "property": "orbital make-up of the electronic states", "method": {"name": "r²SCAN, with Löwdin's projections of the states", "program": "our DFT code", "known_error": "In our tests on 61 crystals, our DFT code and VASP agreed within 0.05 eV on a centre and 1 point on a share nine times in ten, but another choice of orbitals often changes a share by 10 to 60% of itself, and typically moves a centre by 0.1 eV, or by 0.3 for an early metal's d and 0.7 for a metal's p."}, "notes": ["Our DFT code projects the states on free atoms' orbitals, made orthogonal by Löwdin's method, and our own script averages over energy, so counts and shares are approximate.", "A shell's centre is the mean energy of the middle 80% of its filled states, over all its element's atoms, and its marks are the means around their 10% and 90% points. Its count includes its share of the bonds, so a formally empty shell has one too.", "What a shell has below the lowest energy that is counted, as in the 2s bands of N, O and F, is left out, so its count can be short.", "Energies are from the valence-band top, and states are counted down to −12 eV, or −17 for Cs 5p. A shell may have gaps between its marks, so its centre is a mean and needn't be a level. Weight in a distant band can pull a mark far out, and the centre too.", "The shares of the highest filled and the lowest empty state are means over any states that are degenerate with them. Those within 0.3 eV can differ, since a flatter band nearby can outweigh that state.", "The rest of the states lies in shells that aren't named, such as most elements' outer s, or in no orbital, as between the atoms. Most metals' empty p shells aren't projected on, so their neighbours' counts and shares take in part of that weight.", "The empty d shell of Cs isn't projected on, so the other atoms' shares take in part of that weight.", "The d shell of Y is wide enough to take in part of the neighbours' states, so its weight in the filled states can be too high.", "These states are calculated without spin–orbit coupling, which would split Cs 5p.", "The remaining notes are on the crystal's structure and ground state.", "In a chromate or an alkali metal's vanadate, the gap in r²SCAN can be too wide, as four were by 15 to 23% in our tests."], "values": {"filled_shells": {"Cs 5p": {"electrons_per_atom": 6.0, "centre_eV": -5.48, "lower_mark_eV": -5.6, "upper_mark_eV": -4.4}, "Y 4d": {"electrons_per_atom": 1.1, "centre_eV": -2.68, "lower_mark_eV": -4.1, "upper_mark_eV": -0.7}, "Cr 3d": {"electrons_per_atom": 3.9, "centre_eV": -3.47, "lower_mark_eV": -4.0, "upper_mark_eV": -2.9}, "O 2p": {"electrons_per_atom": 4.7, "centre_eV": -1.87, "lower_mark_eV": -3.8, "upper_mark_eV": -0.3}}, "shares_within_0.3_eV_of_the_valence_band_top_percent": {"O 2p": 98, "the rest": 1}, "shares_within_0.3_eV_of_the_conduction_band_bottom_percent": {"Cr 3d": 53, "O 2p": 34, "Y 4d": 9, "the rest": 5}, "shares_of_the_highest_filled_state_percent": {"O 2p": 100}, "shares_of_the_lowest_empty_state_percent": {"Cr 3d": 54, "O 2p": 29, "Y 4d": 12, "the rest": 4}}, "structure": {"cell": {"a": 5.756, "c": 8.248}, "sites": [["Cs", "1a", 0, 0, 0], ["Y", "1b", 0, 0, 0.5], ["Cr", "2d", "1/3", "2/3", 0.2674], ["O", "2d", "1/3", "2/3", 0.0738], ["O", "6i", 0.1767, 0.8233, 0.3326]], "relaxed_in": "r²SCAN", "starting_structure": "a calculated one from the Alexandria database"}, "ground_state": {"method": "r²SCAN", "program": "our DFT code", "energy_above_hull_meV_per_atom": 0, "magnetic_order": "none"}, "notes_on_the_results": {"notes": ["The highest energy at which Cs 5p holds most of the states is −5.41 eV, and the next band begins 1.20 eV above that."]}, "run_times": {"this_property": ["Our DFT code, r²SCAN single point with density of states (12 atoms, 75 k-points, 847-point k-mesh for the density of states): 10 s on 16 vCPUs (AMD EPYC)."]}}